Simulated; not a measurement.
{"step": "Al(CH3)(Cp)* → Al(CH3)* + (Cp)*", "abbreviations": {"Cp": "cyclopentadienyl, C5H5"}, "face": "NiAl(110)", "about": "Part of a network of reactions for the thermal atomic layer deposition of NiAl on itself. The slab was cut from the crystal at rev-vdW-DF2's lattice (a = 2.881 Å), and is 6.2 Å thick, with its lowest 50% of atoms held and Al and Ni outermost. In rev-vdW-DF2 it had the lowest surface energy of 8 endings of 5 low-index faces that aren't polar, each in its smallest cell, at chemical potentials midway between those of the film's equilibria with its two neighbouring solids. In rev-vdW-DF2's tests of this slab with Cl, CO and an adatom, a finer k-mesh than the energies' moved an energy of adsorption by up to 0.02 eV (1.2%), a wider cell (where the site was the same) by 0.01 eV (1.1%), and more held layers by 0.04 eV (2.9%), where the percentages are of those energies' mean size.", "method": "Plane-wave PAW DFT in our DFT code. rev-vdW-DF2 made the structures and vibrations, from starts that learned potentials proposed, and r²SCAN+rVV10, optB88-vdW and RPBE are single points on those structures. optB88-vdW is close kin to rev-vdW-DF2, so their agreement shows little, and RPBE has no dispersion, so it binds large fragments too weakly. A star marks what is adsorbed. Each fragment is alone in its cell on a clean face, where a film that grows is crowded and rough. Energies are electronic, with no zero-point energy unless they say so. The slab is Al32Ni32, with its lowest 32 atoms held, in a cell of 0.94 nm² by 22.5 Å, with a dipole correction. Its k-mesh is 2×2 shifted for structures and 3×3 for energies, which are extrapolated from a Gaussian smearing of 0.2 eV. Each energy had a search for lower electronic states. rev-vdW-DF2's also tested for a magnet, and the other methods have spin only where it found one. Wavenumbers are with the slab held still, so by the reduced mass the stretch of a bond to one of its atoms is too low, by up to about half where that atom is much the lighter. Reactants and products are each at their lowest found, and apart, from runs that aren't among those timed here. Atoms count as bonded within 1.22 times the sum of their covalent radii plus 0.1 Å, and hollows of different stacking aren't told apart.", "search": "The learned potential PET-MAD began 32 scans, and refined the lowest, which it also tried at 24 other places. Another learned potential climbed from 32 copies of the lowest tops. DFT tried 3 of the lowest paths, and a lower one may exist. Moves between sites and conformers are taken to be faster than the step. One calculator jumped between all these structures, which is the likely cause of any warning on its trajectory's energy.", "known_errors": ["Against 15 barriers of small molecules on Ru, Rh, Ir and NiAl, derived from measurements (three are those of functionals that match molecular beams, one of them RPBE), the mean absolute error was 0.41 eV (46% of the mean size) in rev-vdW-DF2, 0.50 (55%) in r²SCAN+rVV10, 0.35 (39%) in optB88-vdW and 0.16 (18%) in RPBE. On average rev-vdW-DF2 put the 7 from the gas 0.56 eV (77%) too low, the 5 splittings on the surface 0.29 eV (31%) too low and the 3 recombinations 0.28 eV (22%) too high. In rev-vdW-DF2, 29 differences between them of over 0.2 eV (0.87 on average) were 58% off, and 86% had the right sign. So rev-vdW-DF2 missed our pass mark (0.2 eV and 25%, with differences under 50% off and 85% right in sign). RPBE met it. Trends between faces are barely tested. No measured case had a halogen, a precursor or a large ligand, or was on Mo or a silicide.", "In all 26 whole reactions that were checked against tabulated enthalpies (of metal halides, carbonyls and RuO₄), all four methods put the way from the gaseous precursor to the film too far uphill, by a mean 1.6 to 1.9 eV a molecule (47% to 57% of the mean size). Their spread doesn't show this error, and how it's shared among the steps is unknown.", "A random 162 steps were searched again on PET-MAD alone, about three times as hard and from another seed. In rev-vdW-DF2 its top was over 0.1 eV lower (about 14% of a typical barrier) in 24, and that much higher in 11. Only 10 of the lower ones were converged saddles that lead to the products, and those were at most 0.5 eV lower.", "As a test of the program alone, VASP made r²SCAN+rVV10 single points on the same structures for 1099 steps of smaller fragments without spin. Its barriers differed from our DFT code's by a mean 0.004 eV (0.6% of their mean size), and by at most 0.03."], "outcome": "The top is a saddle that was converged on DFT's forces, with a negative curvature along its mode. DFT relaxations from its two sides gave the structures before and after it. Those could stop at 0.05 eV/Å, so either may be a shelf and no true minimum. The saddle's mode hardly changes the reacting Al–C distance, so it's mainly another motion, such as a turn, a slide or an approach to the slab.", "top_above_the_reactants_eV": {"rev-vdW-DF2": 0.16, "r²SCAN+rVV10": 0.03, "optB88-vdW": 0.3, "RPBE": 0.44, "range": "0.41 eV, 176% of their mean size (0.27 eV without RPBE)"}, "reaction_energy_eV": {"rev-vdW-DF2": -0.17, "r²SCAN+rVV10": -0.38, "optB88-vdW": 0.02, "RPBE": 0.1, "range": "0.48 eV, 287% of their mean size (0.40 eV without RPBE)", "signs": "differ, but only by RPBE's"}, "rates": {"about": "By transition-state theory, at kT/h over the highest in free energy of the top and the two sides, with no tunnelling, diffusion or count of equivalent paths. Where two fragments meet, a constant is per site, and is to be multiplied by both coverages. The adsorbate's atoms vibrate harmonically on a rigid slab, with imaginary modes and those under 50 cm⁻¹ raised to that, which understates the entropy of what is loosely bound.", "°C": [200, 300, 400], "forward": {"rev-vdW-DF2_zero_point_change_to_the_top_eV": -0.02, "rev-vdW-DF2_prefactor_over_the_top_at_300_°C_per_s": "3.9e+11", "log10_rate_constant_per_s": {"rev-vdW-DF2": [10.1, 10.4, 10.6], "r²SCAN+rVV10": [11.5, 11.5, 11.5], "optB88-vdW": [8.6, 9.1, 9.5], "RPBE": [7.2, 8.0, 8.5], "range": [4.3, 3.5, 3.0], "range_without_RPBE": [2.9, 2.4, 2.0]}}, "backward": {"rev-vdW-DF2_zero_point_change_to_the_top_eV": 0.0, "rev-vdW-DF2_prefactor_over_the_top_at_300_°C_per_s": "2.4e+12", "log10_rate_constant_per_s": {"rev-vdW-DF2": [8.8, 9.4, 9.9], "r²SCAN+rVV10": [7.9, 8.7, 9.2], "optB88-vdW": [9.3, 9.9, 10.3], "RPBE": [8.7, 9.4, 9.8], "range": [1.4, 1.2, 1.1], "range_without_RPBE": [1.4, 1.2, 1.1]}}}, "in_rev-vdW-DF2": {"apart": {"Al(CH3)(Cp)*": "Al to 2 Al and 2 Ni", "Al(CH3)*": "Al to 2 Al and 2 Ni", "(Cp)*": "C to 1 Ni (×2); C to 1 Al; C to 1 Al and 1 Ni (×2)"}, "along_the_path": {"before": {"eV_against_the_top_on_the_structures_mesh": -0.23, "parting_Al1–C12_Å": 2.38, "bonded": "Al to 2 Al and 2 Ni; C to 1 Al and 1 Ni (×2); C to 1 Ni (×2); C to 1 Al"}, "top": {"eV_against_the_top_on_the_structures_mesh": 0.0, "parting_Al1–C12_Å": 3.07, "bonded": "Al to 2 Al and 2 Ni; C to 1 Al and 1 Ni; C to 1 Ni (×2)"}, "after": {"eV_against_the_top_on_the_structures_mesh": -0.02, "parting_Al1–C12_Å": 3.11, "bonded": "Al to 2 Al and 2 Ni; C to 1 Al and 1 Ni; C to 1 Ni (×2)"}}, "at_the_top": {"bonds_to_the_slab_Å": {"Al1–Ni(s)": [2.35, 2.37], "Al1–Al(s)": [2.72, 2.84], "C6–Ni(s)": [2.31], "C6–Al(s)": [2.35], "C8–Ni(s)": [2.22], "C14–Ni(s)": [2.18]}, "own_bonds_Å": {"Al1–C2": 1.97, "C6–C8": 1.47, "C8–C10": 1.43, "C10–C12": 1.41, "C6–C14": 1.44, "C12–C14": 1.44}, "bader_charge_e": 0.19, "bader_charges_e": {"Al1": 1.55, "C2": -0.73, "C6": -0.34, "C8": -0.15, "C10": -0.09, "C12": -0.17, "C14": -0.12}, "work_function_eV": {"clean": 4.89, "with_it": 4.04}, "d_band_centre_of_the_bonded_atoms_when_clean_eV": -1.53, "largest_move_of_a_slab_atom_Å": 0.26, "wavenumbers_cm-1": "40i 72 84 101 114 127 133 153 168 188 232 249 550 554 622 628 642 695 721 740 757 802 835 856 945 976 1031 1046 1054 1171 1220 1274 1316 1364 1387 1394 1399 2931 3006 3010 3019 3092 3106 3110 3129", "structure_Å": "Al1 0.00 0.00 1.76; C2 -0.29 0.10 3.70; H3 -0.18 -0.89 4.18; H4 -1.32 0.45 3.88; H5 0.40 0.80 4.19; C6 4.48 -2.60 1.92; H7 5.48 -2.93 2.21; C8 3.30 -3.48 2.06; H9 3.40 -4.52 2.37; C10 2.22 -2.65 2.46; H11 1.23 -3.01 2.73; C12 2.65 -1.31 2.56; H13 2.12 -0.49 3.03; C14 4.04 -1.24 2.19; H15 4.71 -0.44 2.49; Al(s) -1.61 1.18 -0.09; Al(s) 1.82 -1.25 -0.02; Ni(s) 0.94 1.09 -0.13; Ni(s) -0.67 -1.22 -0.14; Al(s) 5.17 -3.63 -0.08; Ni(s) 4.39 -1.26 0.04; Ni(s) 2.59 -3.67 -0.03"}}, "run_times": ["a search for a fragment's poses with the learned potential PET-MAD (79 atoms): 993 s on 16 vCPUs (AMD EPYC).", "a search for a step's saddles with the learned potential PET-MAD (79 atoms): 1,041 s on 16 vCPUs (AMD EPYC).", "rev-vdW-DF2 search for a saddle and its ends in our DFT code, with the learned potential PET-MAD choosing the steps (79 atoms): 494 s on 16 vCPUs (AMD EPYC).", "rev-vdW-DF2 relaxation of a slab in our DFT code (64 atoms): 23 s on 16 vCPUs (AMD EPYC).", "rev-vdW-DF2 single point on a slab in our DFT code, with a search for lower electronic states, 3 runs (64 to 79 atoms): 11 to 158 s each on 16 vCPUs (AMD EPYC).", "r²SCAN+rVV10 single point on a slab in our DFT code, with a search for lower electronic states, 2 runs (64 to 79 atoms): 71 to 116 s each on 16 vCPUs (AMD EPYC).", "optB88-vdW single point on a slab in our DFT code, with a search for lower electronic states, 2 runs (64 to 79 atoms): 18 to 30 s each on 16 vCPUs (AMD EPYC).", "RPBE single point on a slab in our DFT code, with a search for lower electronic states, 2 runs (64 to 79 atoms): 17 to 34 s each on 16 vCPUs (AMD EPYC).", "searches for saddles and their ends with a learned potential, and not DFT (79 atoms): 30 s on one shared H100.", "rev-vdW-DF2 force constants of an adsorbate by finite differences in our DFT code, 3 runs (79 atoms): 325 to 351 s each on 16 vCPUs (AMD EPYC)."]}